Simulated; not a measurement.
{"formula": "CaZn2TcN4", "space_group": "Pmn2_1", "property": "refractive index and optical absorption", "method": {"name": "r²SCAN by independent particles, moved to HSE06's gap, without excitons, local fields, phonons or spin–orbit coupling", "program": "dft", "known_error": "We have no test on magnets, and in our tests on 54 other crystals with direct gaps over 1.2 eV, it missed the refractive index measured below the gap by 3% on average."}, "notes": ["The onsets share the error of HSE06's gap. In our one test on a magnet of a 4d or 5d metal HSE06's gap was about 2 eV wider than the measured one, and in 44 magnetic insulators of 3d metals it missed by 0.7 eV on average.", "The remaining notes are on the crystal's structure and ground state.", "r²SCAN can choose the wrong magnetic order, or give one to a crystal that really has none."], "caution": "Some of these results are doubtful; see the notes after them.", "structure": {"cell": {"a": 7.113, "b": 5.572, "c": 5.352}, "sites": [["Ca", "2a", 0, 0.1892, 0], ["Zn", "4b", 0.2473, 0.3196, 0.4845], ["Tc", "2a", 0, 0.8075, 0.4779], ["N", "2a", 0, 0.1367, 0.546], ["N", "2a", 0, 0.779, 0.1337], ["N", "4b", 0.2068, 0.6581, 0.6123]], "relaxed_in": "r²SCAN", "starting_structure": "a calculated one from the Alexandria database"}, "values": {"refractive_index_at_long_wavelengths": 2.89, "electronic_permittivity": 8.37, "refractive_index_at_589_nm": 2.21, "refractive_index_at_589_nm_by_polarisation": {"along a": 1.84, "along b": 2.68, "along c": 2.09}, "birefringence_at_long_wavelengths": 0.116, "birefringence_at_589_nm": 0.799, "abbe_number": null, "onset_of_direct_absorption_at_1_per_μm_eV": 1.51, "onset_above_band_gap_eV": 0.07, "onset_of_direct_absorption_at_10_per_μm_eV": 1.56, "direct_absorption_at_589_nm_per_μm": 19, "efficiency_of_an_ideal_solar_cell_0.5_μm_thick_by_direct_absorption_percent": 28.5}, "ground_state": {"method": "r²SCAN", "program": "dft", "energy_above_hull_meV_per_atom": 0, "magnetic_order": "antiferromagnetic"}, "notes_on_the_results": {"notes": ["Every transition is moved up by 0.99 eV, which makes the least direct gap 1.51 eV, as in HSE06. The band gap in HSE06 is 1.44 eV, and without phonons nothing is absorbed between the two.", "The transition across r²SCAN's least direct gap is weak: its Kane energy 2|p|²/m is 0.03 eV, as a mean over polarisations (0.03 along a, 0.01 along b and 0.03 along c). The first transition at that point whose mean Kane energy is 1 eV or more lies 2.97 eV higher. But absorption is strong just above that gap, so the transition across the least direct gap doesn't describe the edge.", "Up to 9 eV, the mean ε₂, smoothed by 0.1 eV, has peaks of 8.9 at 1.8 eV, 6.9 at 3.9 eV, 8.0 at 6.0 eV and 8.7 at 6.9 eV.", "Light of 589 nm lies above the direct gap, so the index there is the real part of a complex one, which we haven't tested and which can change fast with the wavelength. The mean index doesn't rise from 656 nm to 486, where it is 2.60 and 2.36, so it has no Abbe number.", "Sunlight (AM1.5G) offers 31.4 mA/cm² above the band gap of 1.44 eV, of which a film 500 nm thick on a mirror, with no reflection at its front, absorbs 27.3 by direct transitions. With only the radiative loss of a perfect absorber with that gap, a film's efficiency would be 28.5%. That is as uncertain as the absorption near the edge.", "The shift exceeds the gap that it corrects, so the strength of the absorption near the edge is uncertain. Where that absorption is strong, the index is uncertain too, even at long wavelengths. In a magnet one shift for all transitions is crude, and those within an ion's own shell, which colour many such crystals, are missing.", "The order of its spins splits polarisations that the given structure makes alike, so the spread of the onsets is unsure, and the birefringence may owe something to that order.", "HSE06 can hold up moments and open a false gap in a compound of a 4d or 5d metal that is really a metal, as many ruthenates and molybdates are.", "The remaining notes are on the crystal's structure and ground state.", "Without a U, the gap in r²SCAN of a compound with moments on an open d shell can be several times too narrow."]}, "run_times": {"this_property": ["HSE06 single point with band energies (32 atoms, 16 k-points, bands at 5 k-points, spin-polarised): 3.2 min on 16 vCPUs (Intel Xeon).", "r²SCAN single point with independent-particle optics (32 atoms, 245 k-points, 271 bands, k·p interpolation between the k-points, spin-polarised): 22 min on 16 vCPUs (Intel Xeon).", "r²SCAN single point with independent-particle optics (32 atoms, 245 k-points, 1 k-point for the optics, 81 empty bands, spin-polarised): 1.9 min on 16 vCPUs (AMD EPYC).", "Together these used 7.1 vCPU-hours."]}}